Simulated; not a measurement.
{"formula": "Cs2MnRhH6", "space_group": "P-3m1", "property": "orbital make-up of the electronic states", "method": {"name": "r²SCAN, with Löwdin's projections of the states", "program": "our DFT code", "known_error": "In our tests on 61 crystals, our DFT code and VASP agreed within 0.05 eV on a centre and 1 point on a share nine times in ten, but another choice of orbitals often changes a share by 10 to 60% of itself, and typically moves a centre by 0.1 eV, or by 0.3 for an early metal's d and 0.7 for a metal's p."}, "notes": ["Our DFT code projects the states on free atoms' orbitals, made orthogonal by Löwdin's method, and our own script averages over energy, so counts and shares are approximate.", "A shell's centre is the mean energy of the middle 80% of its filled states, over all its element's atoms, and its marks are the means around their 10% and 90% points. Its count includes its share of the bonds, so a formally empty shell has one too.", "Energies are from the Fermi level, and states are counted down to −12 eV, or −17 for Cs 5p. A shell may have gaps between its marks, so its centre is a mean and needn't be a level. Weight in a distant band can pull a mark far out, and the centre too.", "Densities of states are of both spins, and are converged to about 5%, except beside narrow peaks and in dips. Those at the Fermi level are averaged over about 0.1 eV, so beside a steep edge they take in its tail.", "The empty d shell of Cs isn't projected on, though those of Ca, Sr and Ba are. So the other atoms' figures take in part of that weight, and can read up to about a fifth higher than they would beside one of those three.", "The rest of the states lies in shells that aren't named, such as most elements' outer s, or in no orbital, as between the atoms. Most metals' empty p shells aren't projected on, so their neighbours' counts and shares take in part of that weight.", "These states are calculated without spin–orbit coupling, which would split Cs 5p.", "The remaining notes are on the crystal's structure and ground state.", "r²SCAN can give a metal moments that are too large, or that the real one lacks, and can choose the wrong order."], "caution": "The crystal's structure or ground state is in some doubt; see the notes after the results.", "structure": {"cell": {"a": 6.431, "c": 5.075}, "sites": [["Cs", "2d", "1/3", "2/3", 0.2758], ["Mn", "1a", 0, 0, 0], ["Rh", "1b", 0, 0, 0.5], ["H", "6i", 0.1209, 0.8791, 0.7155]], "relaxed_in": "r²SCAN", "starting_structure": "a calculated one, made by putting other elements into a structure from the Materials Project or the Crystallography Open Database and relaxing it with the learned potential PET-OMat"}, "values": {"filled_shells": {"Cs 5p": {"electrons_per_atom": 6.0, "centre_eV": -10.71, "lower_mark_eV": -11.0, "upper_mark_eV": -10.3}, "Mn 3d": {"electrons_per_atom": 5.4, "centre_eV": -4.31, "lower_mark_eV": -6.3, "upper_mark_eV": -2.3}, "Rh 4d": {"electrons_per_atom": 8.4, "centre_eV": -4.08, "lower_mark_eV": -7.1, "upper_mark_eV": -2.6}, "H 1s": {"electrons_per_atom": 1.3, "centre_eV": -5.62, "lower_mark_eV": -7.9, "upper_mark_eV": -3.1}}, "states_at_the_fermi_level_per_eV_per_atom": 0.22, "mean_states_per_eV_per_atom_in_ranges_from_the_fermi_level": {"−1.5 to 0 eV": 0.067, "−0.3 to 0 eV": 0.31, "0 to 0.3 eV": 0.51, "0 to 1.5 eV": 0.41}, "shares_at_the_fermi_level_percent": {"Rh 4d": 24, "H 1s": 24, "Mn 3d": 23, "the rest": 29}, "states_at_the_fermi_level_per_eV_per_atom_of_its_element": {"Mn 3d": 0.51, "Rh 4d": 0.52, "H 1s": 0.085}}, "ground_state": {"method": "r²SCAN", "program": "our DFT code", "energy_above_hull_meV_per_atom": 45, "magnetic_order": "ferrimagnetic"}, "notes_on_the_results": {"notes": ["Within 1.5 eV of the Fermi level the density of states, per eV and atom and averaged over about 0.1 eV, is highest (0.69) at +0.25 eV. It stays above half of that from +0.08 to +0.78 eV. Unaveraged, it is under 0.002, as in a gap or a very light band, from about −2.07 to −0.37 eV.", "The remaining notes are on the crystal's structure and ground state.", "In its magnetic order, a distortion strains the crystal by up to 0.4% and shifts atoms by up to 0.04 Å, which is averaged out in the structure that is given."]}, "run_times": {"this_property": ["Our DFT code, r²SCAN single point with density of states (20 atoms, 7×7×7 k-mesh, 12×12×12 k-mesh for the density of states, spin-polarised): 6.0 min on 16 vCPUs (Intel Xeon)."]}}